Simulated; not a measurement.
{"formula": "Mn2Se2S", "space_group": "R-3m", "property": "magnetic moments under pressure", "method": {"name": "r²SCAN+rVV10, from cells of slightly less and more volume with the shape and atoms relaxed, at 0 K", "program": "dft", "known_error": "In our tests of r²SCAN on three strongly magnetic metals, the net moment's fall with pressure was within 12% of the measured one in two of them, but three times too small in YFe₂, and in 29 crystals whose d ln m/d ln V was 1 or more, another meta-GGA found no magnetic order in half, and typically differed by a factor of two in the rest."}, "notes": ["Its molecules, chains or layers are only weakly bound to one another, so the modulus, and any slope per GPa, is rough.", "The remaining notes are on the crystal's structure and ground state.", "Without a U, r²SCAN+rVV10 can turn an insulating sulfide or selenide with moments into a metal, as r²SCAN did GaV₄S₈ in our tests, though most such metals had no gap in HSE06 either.", "r²SCAN+rVV10 can give a metal moments that are too large, or that the real one lacks, and can choose the wrong order.", "r²SCAN's large moments on Mn made several metals' volumes over 5% too large in our tests."], "caution": "The crystal's structure or ground state is in some doubt; see the notes after the results.", "structure": {"cell": {"a": 3.576, "c": 26.715}, "sites": [["Mn", "6c", 0, 0, 0.3912], ["Se", "6c", 0, 0, 0.2235], ["S", "3a", 0, 0, 0]], "relaxed_in": "r²SCAN+rVV10", "starting_structure": "a calculated one from the Alexandria database"}, "values": {"log_moment_slope_with_log_volume": 0.16, "hydrostatic_bulk_modulus_GPa": 37.7}, "ground_state": {"method": "r²SCAN+rVV10", "program": "dft", "energy_above_hull_meV_per_atom": 55, "magnetic_order": "ferromagnetic"}, "notes_on_the_results": {"notes": ["With 2% less and more volume (steps of 0.02 in ln V), and the shape and atoms relaxed, in the same magnetic order, the pressure changes by +0.85 and −0.66 GPa, which is a bulk modulus of 37.7 GPa. Each 1% of volume changes a by 0.14% and c by 0.71%.", "The integral of the spin density's size, which is 1.77 μB per atom, changes by −0.34% when squeezed and by +0.30% when stretched, so d ln m/d ln V is 0.16. The net moment doesn't change.", "The remaining notes are on the crystal's structure and ground state.", "The Mn ions lie on a symmetry axis and, by a rough count from the net moment, may have their d level partly filled, and no run started from a Jahn–Teller distortion that alternates from ion to ion. So r²SCAN+rVV10 could have missed a gap that needs such a distortion, or an order of the orbitals or charges."]}, "run_times": {"this_property": ["r²SCAN+rVV10 relaxation in a fixed cell, 7 runs (5 atoms, 1,024 k-points, spin-polarised): from 7 s (2 steps) to 21 s (4 steps) on 16 vCPUs, summing to 91 s."]}}